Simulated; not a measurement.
{"formula": "SrMg3Si2", "space_group": "C2/m", "property": "Seebeck coefficient against doping and temperature", "of": {"carriers": "holes"}, "method": {"name": "Boltzmann equation at a constant relaxation time, on r²SCAN's bands with spin–orbit coupling", "program": "The DFT code and BoltzTraP2 26.3.1", "known_error": "In our tests on six undoped semimetals at 300 K, it had the wrong sign in four, and missed the measured coefficients by 9 to 177 μV/K. In later tests with the DFT code on ScAs and WSi₂, whose bands overlap by over 1 eV, it had the right signs, and missed their small coefficients by up to 7 μV/K. Our only test on a doped crystal whose bands overlap by over 0.1 eV in r²SCAN was Cu₃SbSe₄, which is really a semiconductor, and there it missed measured coefficients by up to 340 μV/K."}, "notes": ["Each mass is that of one parabolic band with as many holes and the same conductivity or Seebeck coefficient. Those are of the holes alone, and count the undoped crystal's own among them.", "The values without an axis are for grains of all orientations side by side. In so low a symmetry the axes are the conductivity's principal ones, which are found anew at each doping and temperature.", "While one sign of carrier conducts, the coefficient depends on how the relaxation time changes with energy, and not on its length. The second set of values has scattering in proportion to the density of states, which in doped crystals missed measurements by more, nearly always falling short, and sometimes had the wrong sign. Among undoped semimetals it had the measured sign in CoSi, NbP, NbAs, TaAs and ScAs, but on r²SCAN's bands not in Fe₂VAl.", "Doping only moves the Fermi level in the static crystal's bands, which is crude at 10²¹ per cm³. Phonon drag and polarons are left out, and whether the crystal can be so doped or so heated isn't calculated."], "caution": "Some of these results are doubtful; see the notes after them.", "structure": {"cell": {"a": 17.832, "b": 4.351, "c": 10.921, "beta": 104.17}, "sites": [["Sr", "2a", 0, 0, 0], ["Sr", "4i", 0.1545, 0, 0.7039], ["Mg", "2d", 0, 0.5, 0.5], ["Mg", "4i", 0.0432, 0, 0.3417], ["Mg", "4i", 0.2143, 0, 0.3933], ["Mg", "4i", 0.323, 0, 0.027], ["Mg", "4i", 0.3759, 0, 0.7879], ["Si", "4i", 0.1969, 0, 0.1359], ["Si", "4i", 0.3571, 0, 0.5346], ["Si", "4i", 0.4675, 0, 0.2117]], "relaxed_in": "r²SCAN", "starting_structure": "a calculated one from the Alexandria database"}, "values": {"seebeck_coefficient_microvolt_per_K": null}, "ground_state": {"method": "r²SCAN", "program": "dft", "energy_above_hull_meV_per_atom": 52, "magnetic_order": "none"}, "notes_on_the_results": {"notes": ["The interpolation misses further points by about 12 meV, which is more than our check allows. So the figures are only a guide, and aren't counted as this crystal's values.", "The undoped crystal's own electrons and holes change the coefficient by 10 μV/K or more up to 10²¹ per cm³ at 300 K, up to 10²¹ at 600 K and up to 10²¹ at 900 K, and the second set's often at heavier doping and lower temperature too. Those values hang on the overlap, and on giving electrons and holes the same relaxation time. r²SCAN can close a real gap. HSE06 gives these bands no gap.", "The bands have an overlap of 0.74 eV, against an overlap of 0.75 eV without spin–orbit coupling. A narrow gap or an overlap can change much with the method, and these results with it.", "Within 0.3 eV of their top, the valence bands have maxima at a point near k = (0, 0.21, 0) (2 valleys), at a point near k = (0.6, 0, −0.44) (2 valleys, 0.01 eV lower), at a point near k = (1, 0.12, −0.5) (2 valleys, 0.04 eV lower), at the zone-boundary point k = (1, 0, −0.5) (one valley, 0.12 eV lower) and further off at other points. Here k is in the reciprocal axes of the conventional cell. Valleys with a barrier of under 15 meV between them count as one.", "BoltzTraP2 interpolated the bands from 799 k-points that symmetry leaves distinct, and misses further points in and around the overlap by about 12 meV.", "If the real crystal has a gap, even HSE06 may leave it too narrow or closed, since the structure was relaxed without one, which can move the bonds that set it.", "The undoped values hang on the overlap, and the coefficient above all on the assumption that electrons and holes have the same relaxation time.", "The highest power factor is sought among the dopings of 10¹⁷ to 10²¹ per cm³ that give the coefficient the carriers' own sign, and leave the Fermi level within 0.5 eV of the overlap. At 300, 600 and 900 K it is still rising at one of those limits. At 300, 600 and 900 K its coefficient is under 100 μV/K in size, so the carriers' own conduction of heat would leave a poor thermoelectric."]}, "run_times": {"this_property": ["r²SCAN+SOC single point with band energies, 7 runs (18 atoms, 144 k-points): from 50 s (bands at 130 k-points) to 2.7 min (bands at 132 k-points) on 16 vCPUs, summing to 9.3 min.", "BoltzTraP2, band interpolation and Boltzmann transport (18 atoms, 17 bands, 799 irreducible k-points): 23 s on 4 vCPUs (Intel Xeon).", "BoltzTraP2, band interpolation and search for valleys (18 atoms, 17 bands, 799 irreducible k-points): 17 s on 4 vCPUs (Intel Xeon).", "Together these used 2.5 vCPU-hours."]}}